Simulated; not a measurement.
{"formula": "SrCa3Ag8", "space_group": "R3m", "property": "optical response and colour of a metal", "method": {"name": "r²SCAN", "program": "dft", "known_error": "In our tests on 21 metals, its reflectance near 633 nm missed the measured one by 4 percentage points in the median, but by 19 to 28 in copper, TiN and AuAl₂, and in an earlier test by 38 in VN."}, "notes": ["The spectrum is that of independent particles, without local fields or spin–orbit coupling. The free electrons' damping isn't calculated, but taken as 0.1 eV. The transitions between bands are smeared by 0.1 eV, and their lifetimes, which would smooth peaks and dips, are left out.", "A reflectance is a flat surface's at normal incidence, and the colour is that of its mirror reflection in daylight. They and ε are means over polarisations. The film is free-standing and has that mean ε, and the sunlight is AM1.5G. The sphere is far smaller than the wavelength, and a value for a range is a mean over photon energy.", "r²SCAN puts the filled d bands of Ag too high, so any transitions from them begin too low, in a true metal by some tenths of an eV.", "The lowest plasmon is taken as the first energy at which ε₁ rises through zero with an ε₂ under 2, or under 5 if that zero is sharp. The strongest peak of energy loss can lie far higher. Over 8 eV ε₁ often grazes zero, so the plasmon can be many eV wide, and another zero could have counted. Its energy hasn't been tested against measurement."], "values": {"unscreened_plasma_energy_of_free_electrons_eV": 4.18, "least_unscreened_plasma_energy_over_polarisations_eV": 4.11, "polarisation_of_plasmon_and_onset": "none, as they are those of the mean ε", "lowest_plasmon_eV": 8.48, "interband_onset_eV": null, "reflectance_percent": {"450 nm": 62, "550 nm": 80, "633 nm": 84, "650 nm": 84}, "permittivity_at_633_nm": {"ε1": -12, "ε2": 4.3}, "interband_ε2": {"0.5 eV": 160, "0.75 eV": 49, "1 eV": 17, "1.25 eV": 8.5, "1.5 eV": 6.2, "2 eV": 3.8, "3 eV": 2.4, "5 eV": 4.6}, "plasmonic_quality_−ε1/ε2_at_633_nm": 2.8, "colour_CIELAB": {"L*": 91, "a*": -2, "b*": 13, "C*": 13}, "sunlight_absorbed_by_an_opaque_piece_percent": 19, "daylight_through_a_10_nm_film_percent": 59, "width_of_hyperbolic_range_eV": 0.0, "absorption_of_a_small_sphere_in_water_um2_per_um3": {"400 to 700 nm": 59, "700 to 1350 nm": 2.2}, "mean_interband_ε2_from_800_to_2500_nm": 36}, "structure": {"cell": {"a": 5.758, "c": 28.298}, "sites": [["Sr", "3a", 0, 0, 0], ["Ca", "3a", 0, 0, 0.1265], ["Ca", "3a", 0, 0, 0.4986], ["Ca", "3a", 0, 0, 0.6218], ["Ag", "3a", 0, 0, 0.3115], ["Ag", "3a", 0, 0, 0.812], ["Ag", "9b", 0.1667, 0.8333, 0.3965], ["Ag", "9b", 0.1673, 0.8327, 0.8942]], "relaxed_in": "r²SCAN", "starting_structure": "a calculated one from the Alexandria database"}, "ground_state": {"method": "r²SCAN", "program": "dft", "energy_above_hull_meV_per_atom": 53, "magnetic_order": "none"}, "notes_on_the_results": {"notes": ["The free electrons' plasma energy is 4.18 eV (4.1 across c and 4.3 along c). The mean ε₁ first rises through zero at 3.64 eV, but with an ε₂ of 2.9 that is too damped to count as a plasmon. With such a loss a zero counts only if its width is under a fifth of its energy, and this one's width is 3.40 eV. The lowest zero that is sharp, or has little loss, is the plasmon at 8.48 eV.", "Up to 8 eV, the mean ε₂ of the transitions between bands has local peaks of 4.7 at 5.0 eV and 4.5 at 6.2 eV. It is already over 1 at 0.3 eV, the lowest energy that is looked at, so no onset is given. A clear window, in which it stays under 1 just above the plasmon, is looked for only where the plasmon lies under 5 eV.", "Between 0.5 and 5 eV, a small sphere of it in water absorbs with its most prominent peak at 2.96 eV, where its cross-section for each volume is 119 μm² per μm³ and ε is −2.9 + 2.5i. The sphere's plasmon needs ε₁ near −3.5 and a small ε₂."]}, "run_times": {"this_property": ["r²SCAN single point with independent-particle optics (12 atoms, 256 k-points, 195 bands, k·p interpolation between the k-points): 2.6 min on 4 vCPUs (Intel Xeon)."]}}